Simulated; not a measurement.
{"formula": "SnTe", "space_group": "Pnma", "property": "doping limits", "method": {"name": "r²SCAN+rVV10 supercells of the charged native defects, at one k-point, corrected for their size, and set against HSE06's band edges", "program": "VASP 6.6.1, with our DFT code for the band edges and the permittivity, and pydefect 0.10.1 for the correction", "known_error": "Where two crystals' limits differed by 0.75 eV or more, the one with the lower value had reached the higher measured carrier density in 26 of 26 p-type pairs, mostly against three oxides, and 36 of 47 n-type ones, and in wide gaps the limits can be too hopeful by 0.7 eV or more."}, "notes": ["The limits are from vacancies of Sn and Te; interstitial Sn and Te; the antisites Te on Sn and Sn on Te. Net charges are in brackets, with any spin. With its electrons paired, each is taken at its usual charges. Unpaired electrons are tried where one of those states has a level for them. A listed state needn't be the defect's stable one anywhere in the gap, and at a high charge may include carriers that the host traps beside it. The supercell has 48 atoms, and its images lie 9.5 Å apart. There, at one mean-value k-point, away from Γ, VASP relaxed 21 defect structures with PBEsol, and then, with r²SCAN+rVV10, each defect's best at each charge that it held. A relaxation stops, often at its first step in the second functional, once it is predicted to gain under 4 meV more in the first or 8 meV in the second, and that gain is counted. One that runs out of steps may have up to 50 meV left. The size correction (after Kumagai and Oba) uses a static permittivity of 26 to 54 by axis.", "A limit is the Fermi level at which the first of these native defects costs nothing, and says nothing of whether a dopant dissolves or is shallow."], "caution": "The crystal's structure or ground state is in some doubt; see the notes after the results.", "structure": {"cell": {"a": 12.256, "b": 4.429, "c": 4.748}, "sites": [["Sn", "4c", 0.12, 0.25, 0.0922], ["Te", "4c", 0.358, 0.25, 0.0112]], "relaxed_in": "r²SCAN+rVV10", "starting_structure": "a calculated one from the Open Quantum Materials Database"}, "values": {"host_band_gap_eV": 0.47, "p_type_limit_above_valence_band_eV": -0.48, "n_type_limit_below_conduction_band_eV": -0.22, "growth_for_these_limits": "the best for each doping"}, "ground_state": {"method": "r²SCAN+rVV10", "program": "our DFT code", "energy_above_hull_meV_per_atom": 13, "magnetic_order": "none"}, "notes_on_the_results": {"notes": ["Aligned by the mean electrostatic potential, HSE06's valence-band top lies 0.11 eV below r²SCAN+rVV10's, and its conduction-band bottom 0.08 eV above r²SCAN+rVV10's, whose gap is 0.27 eV with the supercell's settings. These values leave out spin–orbit coupling, which narrows the ground state's gap by 0.08 eV. The chemical potentials are bounded by the crystal's competing phases, calculated in our DFT code with r²SCAN+rVV10 at 0 K. Any lower form of its own formula is ignored.", "p-type limit: −0.48 eV, counted from the valence-band top into the gap, and so inside the band. Only with the Fermi level there would interstitial Sn (4+) cost nothing. This is in the growth that favours p-type doping most, with chemical potentials, counted from the elements at 0 K, of −0.37 eV for Sn and −0.18 eV for Te, in equilibrium with solid Sn₄Te₅ (structure by analogy). The limit depends on how stable solid Sn₄Te₅ really is, for which only a predicted structure was used.", "In that growth, with the Fermi level at the valence-band top, the formation energies, in the order in which the donors would pin it, are 1.91 eV for interstitial Sn (4+), 1.78 eV for interstitial Sn (3+, spin 1/2), 1.41 eV for the Te vacancy (2+), 1.42 eV for Te on Sn (2+), 1.50 eV for interstitial Sn (2+), 1.27 eV for Te on Sn (+, spin 1/2) and 1.98 eV for interstitial Sn (+, spin 1/2). Where a defect costs more at a greater charge, by these energies it never takes that charge with the Fermi level in the gap. Interstitial Sn (4+) has 3 Te at 2.76 to 2.86 Å and 1 Sn at 2.79 Å.", "n-type limit: −0.22 eV, counted from the conduction-band bottom into the gap, and so inside the band. Only with the Fermi level there would the Sn vacancy (2−) cost nothing. By HSE06's edges that is too near the edge to tell whether n-type doping is hindered. This is in the growth that favours n-type doping most, with chemical potentials, counted from the elements at 0 K, of 0.00 eV for Sn and −0.54 eV for Te, in equilibrium with elemental Sn.", "In that growth, with the Fermi level at the conduction-band bottom, the formation energies, in the order in which the acceptors would pin it, are 0.44 eV for the Sn vacancy (2−), 0.92 eV for Sn on Te (2−), 1.74 eV for the Te vacancy (2−), 1.03 eV for Sn on Te (−, spin 1/2), 3.33 eV for interstitial Te (2−) and 1.76 eV for the Te vacancy (−, spin 1/2). For a lower form of interstitial Te (2−) there is only a rough estimate from PBEsol, by which it would pin the Fermi level later. Around the Sn vacancy (2−), its 5 nearest Te (at first 2.94 to 3.55 Å away) move by under 0.05 Å on average.", "Interstitial Te (−) is left out, since it doesn't hold that charge here, and gives electrons to the conduction band or to distant atoms. Whether a defect holds a charge was tested only in PBEsol or r²SCAN, so a state that is left out might be held with the Fermi level between r²SCAN's band edge and HSE06's. The n-type limit lies beyond r²SCAN's own band edge, so such a state could pin the Fermi level sooner. A hole or an electron in a wide orbital that is made of a band's own states is taken to move with that band's edge from r²SCAN to HSE06. The formation energies above include that change, which is 0.08 eV for interstitial Sn (+, spin 1/2), 0.23 eV for Te on Sn (2+), 0.11 eV for Te on Sn (+, spin 1/2) and 0.16 eV for interstitial Te (2−).", "The remaining notes are on the crystal's structure and ground state.", "The crystal lies 13 meV per atom above another structure of this formula, a measured one (COD 4031692) in space group Fm-3m.", "In r²SCAN+rVV10, a gap as narrow as this crystal's is often half the real one, or less."]}, "run_times": {"this_property": ["Our DFT code, r²SCAN single point, 2 runs (8 atoms): 8 s (40 k-points) and 15 s (168 k-points) on 4 vCPUs (AMD EPYC).", "Our DFT code, r²SCAN single point with band energies (8 atoms, 100 k-points, bands at 121 k-points): 8 s on 16 vCPUs (AMD EPYC).", "Our DFT code, r²SCAN single point with band energies, 4 runs (8 atoms): from 10 s (72 k-points, bands at 4 k-points) to 14 s (100 k-points, bands at 10 k-points) on 4 vCPUs, summing to 48 s.", "Our DFT code, HSE06 single point with band energies (8 atoms, 72 k-points, bands at 8 k-points): 3.0 min on 16 vCPUs (AMD EPYC).", "Our DFT code, r²SCAN DFPT Γ-point phonons, permittivity and Born charges with their ground state (8 atoms, 168 k-points, further k-points of its own for the field's response): 1.7 min on 16 vCPUs (AMD EPYC).", "pydefect, finite-size charge corrections, 34 runs: 2 to 4 s each on 4 vCPUs (Intel Xeon), summing to 88 s.", "Its runs, timed or not, include those on the perfect crystal, and any on an element, but not those behind its hull of competing phases."]}}